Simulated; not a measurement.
{"formula": "C2H8N6O2", "space_group": "Pna2_1", "property": "refractive index and optical absorption", "method": {"name": "r²SCAN+rVV10 by independent particles, moved to HSE06's gap, without excitons, local fields, phonons or spin–orbit coupling", "program": "dft", "known_error": "In our tests on three crystals of molecules or rare-gas atoms the refractive index was 6 to 9% too high, partly because their relaxed cells are denser than the measured ones."}, "notes": ["Local fields, which are strong in a molecule or a molecular ion, would lower the index most along its bonds, and can halve the birefringence, though they hardly changed a carbonate's.", "The onsets rest on HSE06's gap, which is too narrow in such crystals, and leave out excitons, which lower a real edge and so take back much of that error, or reverse it. In our two tests, that gap lay 0.3 and 0.4 eV above the measured edge of absorption.", "Coordinates of k are in the reciprocal axes of the conventional cell.", "The remaining notes are on the crystal's structure and ground state.", "In a crystal of molecules, the gap in r²SCAN+rVV10 was typically 35 to 45% narrower than by G₀W₀ in our tests."], "structure": {"cell": {"a": 9.244, "b": 4.517, "c": 14.101}, "sites": [["C", "4a", 0.0081, 0.0699, 0], ["C", "4a", 0.213, 0.5591, 0.3475], ["H", "4a", 0.0115, 0.6542, 0.6699], ["H", "4a", 0.0152, 0.743, 0.8983], ["H", "4a", 0.059, 0.4392, 0.5844], ["H", "4a", 0.0972, 0.2688, 0.8083], ["H", "4a", 0.1977, 0.288, 0.0357], ["H", "4a", 0.1676, 0.0611, 0.2495], ["H", "4a", 0.1761, 0.7726, 0.179], ["H", "4a", 0.2202, 0.2444, 0.453], ["O", "4a", 0.0807, 0.5248, 0.3333], ["O", "4a", 0.1237, 0.9656, 0.5156], ["N", "4a", 0.0291, 0.4612, 0.1139], ["N", "4a", 0.0736, 0.9095, 0.9302], ["N", "4a", 0.0898, 0.2651, 0.0478], ["N", "4a", 0.2043, 0.2399, 0.7948], ["N", "4a", 0.2217, 0.9089, 0.9198], ["N", "4a", 0.2369, 0.9104, 0.2208]], "relaxed_in": "r²SCAN+rVV10", "starting_structure": "a measured one from the Crystallography Open Database"}, "values": {"refractive_index_at_long_wavelengths": 1.62, "electronic_permittivity": 2.64, "refractive_index_at_589_nm": 1.64, "refractive_index_at_589_nm_by_polarisation": {"along a": 1.71, "along b": 1.6, "along c": 1.62}, "birefringence_at_long_wavelengths": 0.11, "birefringence_at_589_nm": 0.113, "abbe_number": 55, "onset_of_direct_absorption_at_1_per_μm_eV": 6.87, "onset_above_band_gap_eV": 0.12, "onset_of_direct_absorption_at_10_per_μm_eV": 7.05, "direct_absorption_at_589_nm_per_μm": 0, "efficiency_of_an_ideal_solar_cell_0.5_μm_thick_by_direct_absorption_percent": 0.0}, "ground_state": {"method": "r²SCAN+rVV10", "program": "dft", "energy_above_hull_meV_per_atom": 208, "magnetic_order": "none"}, "notes_on_the_results": {"notes": ["Every transition is moved up by 1.22 eV, which makes the least direct gap 6.85 eV, as in HSE06. The band gap in HSE06 is 6.75 eV, and without phonons nothing is absorbed between the two.", "The transition across r²SCAN+rVV10's least direct gap, at a point near k = (0.3, 0, 0), is weak: its Kane energy 2|p|²/m is 0.20 eV, as a mean over polarisations (0.09 along a, 0.45 along b and 0.07 along c). That is summed over the 2 transitions within about 0.03 eV of the lowest. The first transition at that point whose mean Kane energy is 1 eV or more lies 0.47 eV higher.", "Some polarisation reaches 1 per μm at 6.85 eV, and at 6.93 eV all of them do, a spread of 0.09 eV. By axis, it is first reached at 6.93 eV along a, 6.85 eV along b and 6.92 eV along c.", "Up to 14 eV, the mean ε₂, smoothed by 0.1 eV, has peaks of 3.3 at 7.8 eV and 2.0 at 12.3 eV."]}, "run_times": {"this_property": ["HSE06 single point with band energies (72 atoms, 8 k-points, bands at 7 k-points): 36 s on 16 vCPUs (AMD EPYC).", "r²SCAN+rVV10 single point with independent-particle optics (72 atoms, 36 k-points, 18-point k-mesh for the optics, 280 bands, k·p interpolation between the k-points): 50 s on 16 vCPUs (AMD EPYC).", "r²SCAN+rVV10 single point with independent-particle optics (72 atoms, 36 k-points, 1 k-point for the optics, 116 empty bands): 31 s on 16 vCPUs (AMD EPYC).", "Together these used 31 vCPU-minutes."]}}